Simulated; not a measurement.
{"guest": "F", "face": "tetragonal MoSi₂(112)", "about": "F on the face and between the atoms under it. That bears on whether it gathers at the face of a growing film of MoSi2, or is buried in it. The face was cut from the crystal with a = 3.22, c = 7.87 Å, with Si outermost. Its outer atoms shift off their symmetric places, in patterns that lie within 0.02 eV a cell of one another.", "coverage": "1 F atom in the cell, or 1.2 on each nm²", "method": "Plane-wave PAW DFT in VASP 6.6.1, with its usual datasets at 450 eV. rev-vdW-DF2 made the structures, from the proposals of the learned potential PET-MAD. RPBE, BEEF-vdW and r²SCAN+rVV10 are single points on those, with all lengths scaled to each one's own lattice. The face is an ideal one, in a small cell with no other defect, and energies are electronic unless they say otherwise. The slab is Mo20Si48, 10.3 Å thick with its lowest 20 atoms held, in a cell of 0.83 nm² by 24 Å. Its k-mesh is 3×2 shifted for structures and 4×4 shifted for energies, which are extrapolated from a Gaussian smearing of 0.2 eV, and have a dipole correction. The slab's runs have no spin, and each state was tested for a magnet from one start in rev-vdW-DF2. As the clean slab relaxed, an atom moved by 0.34 Å from the ideal cut. Against rev-vdW-DF2's, lengths are +0.5% in RPBE, +0.0% in BEEF-vdW, -0.5% in r²SCAN+rVV10. A depth is measured from the surface that a ball of radius 4 Å traces as it rolls over the film's nuclei. An atom is on the face where that is negative, shallow down to 2.15 Å, and deep from there to 4.3 Å.", "search": "PET-MAD relaxed 224 starts of the atom, on the face and under it, and found 29 minima that leave the other atoms on their sites. DFT relaxed the lowest few of each zone, and also started in up to three shallow holes where PET-MAD has no minimum. A zone's state is the lowest that ended there. Any structure in which whole planes of the film had slid was set aside, even if lower, since these values are for the unfaulted film. PET-MAD then tried 96 bands between near minima, and 48 pushes of the atom. A top is the highest saddle that DFT converged on the lowest route that was found between two states, and was followed down on both sides. A route may begin at any site on the face whose depth is less than −0.8 Å, since moves along the face are taken to be easier. A lower state or route may exist, and a hop this near the face needn't have the bulk's barrier. Last, as a test, each buried state with a film atom over 0.6 Å off its clean site was shaken at random, by about 0.08 Å an atom, and relaxed again. One such shake can miss an unstable state.", "known_errors": ["Our check against measurements, mostly quoted ones, had only lone atoms in pure metals, with no halogen and only two on a lattice site. It added the interstitials' zero-point energies. For the deepest H's energy against the enthalpy of solution in the bulk, in 14 cases (H), rev-vdW-DF2 was off by a mean 0.11 eV (24% of their mean size), and by 21% in the changes between them, which met our mark. The first figure is 42% in RPBE, 52% in BEEF-vdW and 23% in r²SCAN+rVV10. For the face's state against the deepest, beside the enthalpy of segregation, in 15 cases (C, S, Si and H), rev-vdW-DF2 was off by a mean 0.29 eV (23% of their mean size), and by 56% in the changes between them, which missed our mark. The first figure is 25% in RPBE, 25% in BEEF-vdW and 30% in r²SCAN+rVV10. Those on a lattice site were off by 0.70 eV (50%) and 0.75 eV (79%), against measurements that we had marked beforehand as weak.", "For the barriers against measured ones, most of which are of diffusion in the bulk and were set beside the inner hop's, in 15 cases (C, H, N and O), rev-vdW-DF2 was off by a mean 0.24 eV (18% of their mean size), and by 34% in the changes between them, which missed our mark. The first figure is 17% in RPBE, 19% in BEEF-vdW and 19% in r²SCAN+rVV10.", "In random samples, the differences between a case's states and tops moved by a mean 0.01 eV (1% of their mean size) and at most 0.10 eV, in 174 cases, with two more k-points each way in rev-vdW-DF2. Lone atoms' formation energies then moved by a mean 0.01 eV (1% of their mean size) and at most 0.14 eV, in 171 cases. The Bader charges' grid wasn't tested.", "Our DFT code, a second code with its own datasets, differed on the energies between states and tops by a mean 0.02 eV (1% of their mean size) and at most 0.14 eV, in 122 cases, and in r²SCAN+rVV10 by a mean 0.02 eV (1% of their mean size) and at most 0.15 eV, in 122 cases. It didn't repeat the formation energies.", "On lattice sites, a larger slab moved those differences in rev-vdW-DF2 by a mean 0.11 eV (13% of their mean size) and at most 0.53 eV, in 18 cases, and the formation energies by a mean 0.09 eV (5% of their mean size) and at most 0.59 eV, in 20 cases.", "Between the atoms, a larger slab moved those differences in rev-vdW-DF2 by a mean 0.08 eV (4% of their mean size) and at most 0.37 eV, in 9 cases, and the formation energies by a mean 0.05 eV (4% of their mean size) and at most 0.20 eV, in 9 cases.", "With three times the starts, on the same potential, 1 of 119 states and 1 of 15 tops were new or over 0.05 eV lower."], "states": {"on the face": {"formation_energy_eV": {"from": "HF less ½ H2, in the gas", "rev-vdW-DF2": -1.76, "RPBE": -1.59, "BEEF-vdW": -1.75, "r²SCAN+rVV10": -1.91, "range": "0.32 eV, 18% of their mean size", "signs": "agree"}, "in_rev-vdW-DF2": {"depth_Å": -1.64, "height_over_the_clean_face's_outermost_atoms_Å": 1.75, "nearest_neighbours_Å": {"Si": [1.64]}, "bader_charge_e": -0.85, "largest_move_of_a_film_atom_Å": 0.12, "strain_energy_of_the_film_without_its_guests_on_the_structures_mesh_eV": 0.05, "wavenumbers_cm-1": "108 124 604", "it_and_its_neighbours_Å": "F 0.00 0.00 1.75; Si -0.06 -0.03 0.12"}}, "shallow": {"formation_energy_eV": {"from": "HF less ½ H2, in the gas", "rev-vdW-DF2": 2.12, "RPBE": 2.68, "BEEF-vdW": 2.39, "r²SCAN+rVV10": 2.21, "range": "0.56 eV, 24% of their mean size", "signs": "agree"}, "energy_over_that_on_the_face_eV": {"rev-vdW-DF2": 3.88, "RPBE": 4.26, "BEEF-vdW": 4.15, "r²SCAN+rVV10": 4.13, "range": "0.38 eV, 9% of their mean size", "signs": "agree"}, "in_rev-vdW-DF2": {"depth_Å": 1.63, "height_over_the_clean_face's_outermost_atoms_Å": -2.12, "nearest_neighbours_Å": {"Si": [1.78], "Mo": [2.19]}, "bader_charge_e": -0.92, "largest_move_of_a_film_atom_Å": 1.2, "strain_energy_of_the_film_without_its_guests_on_the_structures_mesh_eV": 1.68, "wavenumbers_cm-1": "237 310 442", "it_and_its_neighbours_Å": "F 0.00 0.00 -2.12; Si 0.00 -0.37 -0.38; Mo 0.00 1.96 -3.09"}}, "deep": {"formation_energy_eV": {"from": "HF less ½ H2, in the gas", "rev-vdW-DF2": 4.17, "RPBE": 4.76, "BEEF-vdW": 4.51, "r²SCAN+rVV10": 4.46, "range": "0.59 eV, 13% of their mean size", "signs": "agree"}, "energy_over_that_on_the_face_eV": {"rev-vdW-DF2": 5.93, "RPBE": 6.34, "BEEF-vdW": 6.26, "r²SCAN+rVV10": 6.37, "range": "0.44 eV, 7% of their mean size", "signs": "agree"}, "in_rev-vdW-DF2": {"depth_Å": 4.13, "height_over_the_clean_face's_outermost_atoms_Å": -5.01, "nearest_neighbours_Å": {"Si": [1.8], "Mo": [2.15, 2.15]}, "bader_charge_e": -0.92, "largest_move_of_a_film_atom_Å": 0.94, "strain_energy_of_the_film_without_its_guests_on_the_structures_mesh_eV": 2.2, "wavenumbers_cm-1": "327 378 399", "it_and_its_neighbours_Å": "F 0.00 0.00 -5.01; Si -0.98 0.11 -3.50; Mo 1.74 1.26 -4.98; Mo -0.63 0.10 -7.07"}}}, "barriers": {"rates": "By transition-state theory for one atom, at kT/h over the highest in free energy of the top and the two states, with no tunnelling or count of equivalent paths. Only that atom vibrates, harmonically and as in rev-vdW-DF2, with modes under 50 cm⁻¹ raised to that. At a top it has the two modes across its own motion.", "°C": [200, 300, 400], "from the face to the shallow state": {"route": "PET-MAD's route has 3 saddles, of which DFT tried the highest 1. DFT tried the tops of 2 routes.", "inward": {"barrier_eV": {"rev-vdW-DF2": 4.85, "RPBE": 5.16, "BEEF-vdW": 5.09, "r²SCAN+rVV10": 5.18, "range": "0.33 eV, 7% of their mean size"}, "rev-vdW-DF2_zero_point_change_to_the_top_eV": -0.01, "rev-vdW-DF2_prefactor_at_300_°C_per_s": "2.1e+12", "log10_rate_constant_per_s": {"rev-vdW-DF2": [-39.2, -30.2, -23.8], "RPBE": [-42.5, -32.9, -26.2], "BEEF-vdW": [-41.8, -32.3, -25.7], "r²SCAN+rVV10": [-42.7, -33.1, -26.4], "range": [3.5, 2.9, 2.6]}}, "outward": {"barrier_eV": {"rev-vdW-DF2": 0.96, "RPBE": 0.89, "BEEF-vdW": 0.94, "r²SCAN+rVV10": 1.05, "range": "0.16 eV, 17% of their mean size"}, "rev-vdW-DF2_zero_point_change_to_the_top_eV": -0.02, "rev-vdW-DF2_prefactor_at_300_°C_per_s": "6.7e+12", "log10_rate_constant_per_s": {"rev-vdW-DF2": [2.8, 4.5, 5.8], "RPBE": [3.5, 5.2, 6.3], "BEEF-vdW": [3.0, 4.8, 6.0], "r²SCAN+rVV10": [1.8, 3.8, 5.1], "range": [1.7, 1.4, 1.2]}}, "top_in_rev-vdW-DF2": {"depth_Å": 1.25, "height_over_the_clean_face's_outermost_atoms_Å": -1.41, "nearest_neighbours_Å": {"Si": [1.83], "Mo": [2.23]}, "bader_charge_e": -0.89, "largest_move_of_a_film_atom_Å": 2.86, "strain_energy_of_the_film_without_its_guests_on_the_structures_mesh_eV": 3.0, "wavenumbers_cm-1": "273 346", "it_and_its_neighbours_Å": "F 0.00 0.00 -1.41; Si 0.04 1.48 -0.33; Mo 0.03 1.46 -3.09"}, "minima_on_its_two_sides_in_rev-vdW-DF2": {"outer": {"is": "with one of the film's atoms moved by over 1.5 Å", "depth_Å": 0.73, "eV_against_the_top_on_the_structures_mesh": -0.09}, "inner": {"is": "with one of the film's atoms moved by over 1.5 Å", "depth_Å": 1.54, "eV_against_the_top_on_the_structures_mesh": -0.03}}}, "from the shallow state to the deep state": {"route": "PET-MAD's route has 4 saddles, of which DFT tried the highest 1. DFT tried the tops of 3 routes.", "inward": {"barrier_eV": {"rev-vdW-DF2": 2.87, "RPBE": 2.85, "BEEF-vdW": 2.93, "r²SCAN+rVV10": 3.06, "range": "0.21 eV, 7% of their mean size"}, "rev-vdW-DF2_zero_point_change_to_the_top_eV": -0.01, "rev-vdW-DF2_prefactor_at_300_°C_per_s": "6.4e+12", "log10_rate_constant_per_s": {"rev-vdW-DF2": [-17.7, -12.3, -8.6], "RPBE": [-17.4, -12.1, -8.4], "BEEF-vdW": [-18.3, -12.9, -9.0], "r²SCAN+rVV10": [-19.6, -14.0, -10.0], "range": [2.2, 1.9, 1.6]}}, "outward": {"no_single_barrier_or_rate": "On PET-MAD the route passes a minimum 0.8 eV under this state, at a depth of 4.0 Å, from which it has to climb 1.9 eV. If it is that deep, it would hold the atom, and the top's height wouldn't give the time that this way takes.", "top_over_this_state_eV": {"rev-vdW-DF2": 0.82, "RPBE": 0.77, "BEEF-vdW": 0.82, "r²SCAN+rVV10": 0.81, "range": "0.05 eV, 6% of their mean size"}}, "top_in_rev-vdW-DF2": {"depth_Å": 3.47, "height_over_the_clean_face's_outermost_atoms_Å": -4.27, "nearest_neighbours_Å": {"Si": [1.64]}, "bader_charge_e": -1.0, "largest_move_of_a_film_atom_Å": 0.69, "strain_energy_of_the_film_without_its_guests_on_the_structures_mesh_eV": 2.79, "wavenumbers_cm-1": "203 561", "it_and_its_neighbours_Å": "F 0.00 0.00 -4.27; Si 0.91 1.32 -3.94"}, "minima_on_its_two_sides_in_rev-vdW-DF2": {"outer": {"is": "shallow", "depth_Å": 1.62, "eV_against_the_top_on_the_structures_mesh": -2.85}, "inner": {"is": "deep", "depth_Å": 3.4, "eV_against_the_top_on_the_structures_mesh": -0.61}}}}, "notes_on_the_results": {"doubts": ["The shallow state has one of the film's atoms 1.2 Å off its site, so its energy includes that rearrangement."]}, "run_times": ["rev-vdW-DF2 single points on a crystal at several volumes in VASP (3 atoms): 444 s on 16 vCPUs (AMD EPYC).", "RPBE single points on a crystal at several volumes in VASP (3 atoms): 72 s on 16 vCPUs (AMD EPYC).", "BEEF-vdW single points on a crystal at several volumes in VASP (3 atoms): 454 s on 16 vCPUs (AMD EPYC).", "r²SCAN+rVV10 single points on a crystal at several volumes in VASP (3 atoms): 568 s on 16 vCPUs (AMD EPYC).", "a search with the learned potential PET-MAD, 6 runs (68 to 69 atoms): 22 to 9,387 s each on 16 vCPUs (AMD EPYC, Intel Xeon).", "rev-vdW-DF2 relaxation of a slab in VASP, with the learned potential PET-MAD choosing the steps, 19 runs (68 to 69 atoms): 369 to 3,857 s each on 16 vCPUs (AMD EPYC, Intel Xeon).", "rev-vdW-DF2 single point on a slab in VASP, with Bader's charges by critic2, 6 runs (68 to 69 atoms): 495 to 753 s each on 16 vCPUs (AMD EPYC, Intel Xeon).", "RPBE, BEEF-vdW and r²SCAN+rVV10 single points on a slab in VASP, 6 runs (68 to 69 atoms): 2,379 to 3,446 s each on 16 vCPUs (AMD EPYC, Intel Xeon).", "rev-vdW-DF2 test for spin in VASP (68 atoms): 1,069 s on 16 vCPUs (AMD EPYC).", "rev-vdW-DF2 test for spin, force constants of a guest, and single point without it in VASP, 5 runs (69 atoms): 1,573 to 2,669 s each on 16 vCPUs (AMD EPYC, Intel Xeon).", "rev-vdW-DF2 search for a saddle in VASP, with the learned potential PET-MAD choosing the steps, 9 runs (69 atoms): 814 to 3,111 s each on 16 vCPUs (AMD EPYC, Intel Xeon).", "rev-vdW-DF2 relaxations from a saddle's two sides in VASP, with the learned potential PET-MAD choosing the steps, 4 runs (69 atoms): 1,531 to 4,083 s each on 16 vCPUs (AMD EPYC).", "rev-vdW-DF2 band between two minima in VASP, with the learned potential PET-MAD choosing the steps, 2 runs (69 atoms): 6,738 to 7,927 s each on 32 vCPUs (AMD EPYC, Intel Xeon).", "rev-vdW-DF2 relaxation of a molecule, and its single points in four functionals, in VASP, 2 runs (2 atoms): 132 to 278 s each on 16 vCPUs (AMD EPYC, Intel Xeon)."]}